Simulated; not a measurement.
{"title": "Selective deposition: MoCl₅ [molybdenum pentachloride] on a layer of the inhibitor PhCOOH [benzoic acid] on amorphous SiO₂ with 4.1 OH per nm²", "layer": {"each_molecule_binds_by": "PhCOOH + OH* → C₇H₅O₂* + H₂O", "molecules_in_the_full_cell": 5, "molecules_per_nm2": 3.4, "note": "The layer is taken as given here, whether or not it would form and last at a process's temperature."}, "notation": "A star marks what is bound to the surface, and an inhibitor's group is written as its formula in square brackets.", "series": [{"series": "Selective deposition: MoCl₅ [molybdenum pentachloride] on a layer of PhCOOH [benzoic acid] on each surface", "what_changes": "the surface"}, {"series": "Selective deposition: each precursor on a layer of PhCOOH [benzoic acid] on amorphous SiO₂ with 4.1 OH per nm²", "what_changes": "the precursor"}, {"series": "Selective deposition: MoCl₅ [molybdenum pentachloride] on a layer of each inhibitor on amorphous SiO₂ with 4.1 OH per nm²", "what_changes": "the inhibitor"}], "method": {"slab": "The slab was cut from a glass that the learned potential PET-MAD-S 1.6 quenched from the melt, and that r²SCAN+rVV10 relaxed to zero stress. Its lower part is held, and the cut bonds there are capped with H or OH. That potential chose which silanols to condense, and annealed the top, and r²SCAN+rVV10 then chose among several forms. Learned potentials proposed the layer's packing. For this record DFT relaxed all but the 34 held atoms of the slab's 161 (Si₂₉C₃₅H₃₂O₆₅), in a periodic cell of 12.05 by 12.04 Å at 91° (1.45 nm²) that is 30 Å high. Those atoms and that height are the full layer's.", "dft": "Plane-wave PAW DFT, with a cutoff of 540 eV (around which the plane waves fade out), the Γ point alone, Gaussian smearing of 0.01 eV and a dipole correction. Each gas is one molecule in a box, at the same cutoff. Structures were converged on r²SCAN+rVV10's own forces, to 0.05 eV/Å, or at worst 0.1, unless a doubt says otherwise, by our optimiser, in which a learned potential only chooses the next point. Each energy is then a single point with a search for lower electronic states, magnetic ones included. The values in HSE06-D3(BJ), optB88-vdW and rev-vdW-DF2 are such single points on r²SCAN+rVV10's structures, and not those methods' own minima or saddles.", "search": "The structures were proposed by the potential PET-MAD (PET-MAD-S 1.6, learned from r²SCAN without spin), with D3(BJ) added. For binding, the whole precursor was dropped on the layer from up to 32 starts, and the lowest were briefly annealed with the layer. A reaction's own start counts as bound too, unless the potential's way in to it has a hump that would hinder it. A lower start behind such a hump is noted, or listed as a reaction if it binds by over 1.8 eV. Each search's energies count from the lowest, in DFT, of a few forms of the layer alone, among them any lower one that it had itself made. These reactions were searched, unless a note says otherwise: the sort that is fastest on the clean face and up to two others, at the roomiest places that the layer leaves, and the likeliest of a few sorts of attack on the inhibitor. For each, the precursor was lowered into the layer from up to 32 starts, held with its bonds half made, and annealed. The lowest structures were climbed to saddles, or scanned along those bonds. Where the top was low, the precursor was also drawn back out by stages, to look for a higher point on its way in. DFT then converged the best path's top and its products, but didn't follow the path between them. A saddle has a negative curvature in DFT along the reacting bonds, and may have soft unstable motions besides. Where none was reached, the top is a structure that springs held, without the springs' energy, which can lie above or below the true saddle. Where the way in has a top too, the values are for the one whose free energy at 500 K is estimated to be higher, and each rate takes whichever is higher by its own method and temperature. A second learned potential also annealed some of the best structures, and its structure is used where DFT found that clearly lower. A lower pose or path, or another reaction altogether, may exist.", "warnings": "The optimiser's points go through the program's interface for dynamics, which can warn of a trajectory's energy whenever the search jumps to an unrelated structure. A real change of electronic state at a given structure shows against its single point, and is then listed as a doubt.", "states": "All of these are r²SCAN+rVV10's, unless a key names another method. An atom's number is its place in the cell, and a bonded neighbour is any atom within about 1.3 times the sum of the covalent radii, which at a saddle can be a mere contact. Energies count from the surface before the step, with any arriving gas far away. Atoms' moments are Hirshfeld's. A slab's gap and edges are those of the whole thin slab at its k-points, surface states and underside included, so they aren't the material's own. The dipole is the whole cell's, and is positive where its positive end is on top. The room above a site is the mean distance to the inhibitors' nearest heavy atom from points 1.5, 3 and 4.5 Å above it, each counted up to 6 Å. Positions are those of the precursor and the atoms that hold it, with the vacuum along +z.", "rates": "Rates are by transition-state theory, from each named method's energies on r²SCAN+rVV10's structures, with a value for each temperature. The spread is the range of the methods' logarithms. rev-vdW-DF2 and optB88-vdW are close kin, so their agreement shows little. Gases are ideal, with their translation, rigid rotation, symmetry number and spin. Calculated vibrations are r²SCAN+rVV10's harmonic ones, of the whole molecule and of the surface's light atoms that it engages. A small imaginary one counts as real, and any under 50 cm⁻¹ is raised to that. Vibrations from the clean face are r²SCAN+rVV10's harmonic ones for the same sort of state without the inhibitor, so they leave out any entropy that crowding takes. Estimated vibrations come from a rule of ours, which turns a gas's rigid motions into soft vibrations and is fitted to calculated ones, so their prefactors are only typical ones. On 919 calculated states, most of them outside that fit, it misses the free energy's thermal part by 12% on average (about 13-fold in a rate at 280 °C), and by far more with bulky ligands, so it's shifted to match a like calculated state where there is one. Every site is taken to cover 0.2 nm², to match the calculated one, to ignore its neighbours and to trap each molecule that strikes it while it's empty. Desorption follows from that by detailed balance. “At once” marks a constant over kT/h, about 10¹³ s⁻¹, where this theory fails and no spread is given. A reaction's rate is how fast an unreacted site is converted for good, if that were its only reaction. A product can fall back until its by-product leaves, or until a further step uses it up, which is assumed to take a second. Only the time that a site spends unreacted is counted, so a rate can exceed that step's. The rate includes the wait for a molecule, so it can't exceed the collisions, and methods that all reach that limit may still differ on the barrier. Tunnelling, other conformers and a weakly bound molecule's free gliding are left out, so the spread isn't the whole error. These are single steps on an ideal face, and not rates of growth."}, "known_errors": ["This method's transition states missed our check against measurements: r²SCAN+rVV10 put 18 of 19, mostly of small molecules on silicon and metals, lower against the gas than experiments do, and was off by 0.38 eV on average (76% of their mean size, or 3.7 decades in a rate at 250 °C), and rev-vdW-DF2 by 0.30 eV (59%). A second check judged r²SCAN+rVV10's mean errors by pass marks that we fixed beforehand. Its measurements are mostly of small molecules, and its desorptions mostly of weakly bound ones, near 200 K. The 55 free-energy barriers to desorption from metals were 22% off, mostly too high, which passes, but is no better than guessing one value for all (rev-vdW-DF2 was 30% off, mostly too low, and misses). Without Au and Ag r²SCAN+rVV10's error is 32%, which would miss. The 31 on bare oxides and graphite were 18% off, which passes (rev-vdW-DF2 was 29% off, and misses). The 20 prefactors of desorption were 1.5 decades off, mostly too high, which only just passes, but is no better than guessing one value for all. The 16 free-energy barriers to a first reaction on metals were 26% off, mostly too low, which misses (rev-vdW-DF2 was 26% off, mostly too low, and misses). The 14 free-energy barriers to a layer's decomposition on metals were 51% off, mostly too high, which misses, and is no better than guessing one value for all (rev-vdW-DF2 was 50% off, and misses). The worst was four times too high, in a perfect layer that left its fragments no free site, and 3 more layers gave no value. The 10 chances that a precursor reacts at a collision were 4.2 decades off, too high in 8, which misses, and is no better than guessing one value for all (rev-vdW-DF2 was 4.0 decades off, too high in 8, and misses). About half of those references are our estimates from the dose that saturates a face, whereas the calculation is for its best site. The 12 chances that H₂ or CH₄ reacts at a collision with a metal were 1.6 decades off, too high in 12, which passes (rev-vdW-DF2 was 1.0 decades off, too high in 10, and passes). The 43 full layers' densities were 27% off, which misses. On metals the outcome was right for 42 of 43 molecules that react on heating, and 18 of 27 that leave whole, which misses. Another 5 of its slowest cases hadn't ended. No rate was checked for a precursor of Mo, Ru or Hf, on a native oxide, or for any precursor on a layer.", "The layer is one packing in a small periodic cell, on an ideal slab, and a missing molecule repeats in every cell. A real layer has a range of gaps, and boundaries and dirt, and can spread aside to make room. A co-reactant can also change it, as by hydrolysing a silane's remaining ligands. So these numbers don't say whether a real film grows. No barrier in a layer has been checked against a measurement.", "Forty cases on layers were searched again, from another seed and with twice the effort. In r²SCAN+rVV10, 76 bound states moved by 0.06 eV on average (5% of the binding), and three were lower by 0.2 to 0.9 eV. 126 reactions' tops moved by 0.15 eV (13% of their mean distance from the gas's level): 12 were lower by 0.2 to 1.3 eV, and 14 higher by 0.2 to 1.0. So the fastest rate at 250 °C moved over a hundredfold on 17 of 75 faces. Both searches share their potentials and their rules for sites, and can miss the same path.", "Outside the rates, energies are electronic ones, extrapolated to no smearing, with no zero-point, thermal or entropy terms and no spin–orbit coupling. They hold for this slab and coverage, and the slab's size wasn't varied for this case.", "These are calculated steps on ideal slabs, and no forecast of whether or where a film grows, even where the methods agree. A rule that we built on such steps called 22 of 50 published cases of selective deposition rightly (44%), where always saying “no selectivity” gets 25.", "The SiO₂ slab isn't in its lowest form. The values here count from the slab as it was prepared, unless they say otherwise."], "doubts": ["This is one patch of 1.5 nm² of one glass, whose sites differ from each other and from other patches'. It has strained small rings, and hollows about 5 Å deep."], "on_the_full_layer": {"the_layer_alone": {"room_above_the_roomiest_site_Å": 2.9, "gap_eV": {"r²SCAN+rVV10": 3.79, "HSE06-D3(BJ)": 4.56}, "band_edges_from_the_vacuum_eV": {"r²SCAN+rVV10": {"highest_filled": -5.95, "lowest_empty": -2.15}, "HSE06-D3(BJ)": {"highest_filled": -6.33, "lowest_empty": -1.77}}, "dipole_e_Å": 0.47}, "binding": {"value": {"quantity": "adsorption energy of the whole precursor, which is negative where it binds", "eV": {"r²SCAN+rVV10": -0.72, "HSE06-D3(BJ)": -0.84, "optB88-vdW": -0.88, "rev-vdW-DF2": -0.64}, "agreement": "The slab's 4 methods with dispersion agree on the sign, and span 0.24 eV, or 33% of r²SCAN+rVV10's value."}, "held_by": "no bond or hydrogen bond, going by distances", "shortest_distances_Å": {"its Mo to an inhibitor's C": 3.22}, "height_of_its_Mo_above_the_undisturbed_layer's_highest_heavy_atom_Å": 0.3, "bader_charge_of_the_bound_molecule_e": -0.15}, "reactions": [{"sort": "exchange of its Cl with the face's O–H", "equation": "O–H* + MoCl₅ → O–MoCl₄* + HCl", "outcome": "DFT converged a saddle, which in the learned potential leads from the whole precursor to the products.", "doubts": ["Its way in between the inhibitors wasn't followed all the way from the gas, and may have a higher point."], "values": [{"quantity": "energy of the saddle, from the layer and the gas apart", "eV": {"r²SCAN+rVV10": 2.33, "HSE06-D3(BJ)": 2.45, "optB88-vdW": 2.08, "rev-vdW-DF2": 2.44}, "agreement": "The slab's 4 methods with dispersion agree on the sign, and span 0.37 eV, or 16% of r²SCAN+rVV10's value."}, {"quantity": "barrier, from the bound precursor to the saddle", "eV": {"r²SCAN+rVV10": 3.05, "HSE06-D3(BJ)": 3.29, "optB88-vdW": 2.97, "rev-vdW-DF2": 3.09}, "agreement": "The slab's 4 methods with dispersion span 0.32 eV, or 10% of r²SCAN+rVV10's value."}, {"quantity": "that top less the same reaction's on the clean face, each from its own reactants apart, in its own cell and at its own best site, which needn't be the same one", "eV": {"r²SCAN+rVV10": 2.75, "HSE06-D3(BJ)": 2.96, "optB88-vdW": 2.71, "rev-vdW-DF2": 2.75}, "agreement": "The slab's 4 methods with dispersion agree on the sign, and span 0.25 eV, or 9% of r²SCAN+rVV10's value."}, {"quantity": "reaction energy with all the products on the surface, from the layer and the gas apart", "eV": {"r²SCAN+rVV10": 0.49, "HSE06-D3(BJ)": 0.52, "optB88-vdW": 0.21, "rev-vdW-DF2": 0.62}, "agreement": "The slab's 4 methods with dispersion agree on the sign, and span 0.41 eV, or 84% of r²SCAN+rVV10's value."}, {"quantity": "reaction energy with its last product in the gas, from the layer and the gas apart", "eV": {"r²SCAN+rVV10": 0.89, "HSE06-D3(BJ)": 0.92, "optB88-vdW": 0.7, "rev-vdW-DF2": 0.98}, "agreement": "The slab's 4 methods with dispersion agree on the sign, and span 0.28 eV, or 31% of r²SCAN+rVV10's value."}], "states": [{"state": "the reaction's top", "energy_eV": 2.33, "lengths_Å": {"H91–Cl163": 1.63, "Mo162–O90": 2.22, "O90–H91": 1.11, "Mo162–Cl163": 3.26}, "height_of_its_Mo_above_the_undisturbed_layer's_highest_heavy_atom_Å": -2.6, "bonded_neighbours_Å": {"O90": "H91 1.11, Si72 1.65, Mo162 2.22", "H91": "O90 1.11, Cl163 1.63", "Mo162": "O90 2.22, Cl167 2.22, Cl165 2.23, Cl164 2.23, Cl166 2.32", "Cl163": "H91 1.63"}, "bader_charges_e": {"O90": -1.43, "H91": 0.57, "Mo162": 2.08, "Cl163": -0.59}, "moments_muB": {"cell": 1.0, "Mo162": 0.88}, "gap_eV": {"r²SCAN+rVV10": 0.6, "HSE06-D3(BJ)": 1.23}, "dipole_e_Å": 0.41}, {"state": "the products on the surface", "energy_eV": 0.49, "lengths_Å": {"H91–Cl163": 1.3, "Mo162–O90": 1.94, "O90–H91": 3.81, "Mo162–Cl163": 5.28}, "height_of_its_Mo_above_the_undisturbed_layer's_highest_heavy_atom_Å": -3.0, "bonded_neighbours_Å": {"O90": "Si72 1.62, Mo162 1.94", "H91": "Cl163 1.30", "Mo162": "O90 1.94, O120 2.50, Cl164 2.24, Cl167 2.24, Cl165 2.26, Cl166 2.35", "Cl163": "H91 1.30"}, "bader_charges_e": {"O90": -1.37, "H91": 0.38, "Mo162": 2.21, "Cl163": -0.37}, "moments_muB": {"cell": 1.0, "Mo162": 0.82}, "gap_eV": {"r²SCAN+rVV10": 0.64, "HSE06-D3(BJ)": 1.79}, "dipole_e_Å": 0.33}, {"state": "the surface without what leaves", "energy_eV": 0.89, "lengths_Å": {"Mo162–O90": 1.94}, "height_of_its_Mo_above_the_undisturbed_layer's_highest_heavy_atom_Å": -3.0, "bonded_neighbours_Å": {"O90": "Si72 1.62, Mo162 1.94", "Mo162": "O90 1.94, O120 2.54, Cl167 2.24, Cl164 2.24, Cl165 2.25, Cl166 2.35"}, "bader_charges_e": {"O90": -1.37, "Mo162": 2.21}, "moments_muB": {"cell": 1.0, "Mo162": 0.82}, "gap_eV": {"r²SCAN+rVV10": 0.63, "HSE06-D3(BJ)": 1.78}, "dipole_e_Å": 0.26}]}, {"sort": "an attack at the O that anchors the inhibitor, with a ligand going to the face's Si", "equation": "[C₇H₅O₂]* + MoCl₅ → Cl* + [C₇H₅O₂]MoCl₄", "outcome": "DFT converged a saddle, which in the learned potential leads from the whole precursor to the products. On the way in between the inhibitors, the potential found no hump that lay above both its own top of the reaction and a level 1.1 eV under the gas.", "values": [{"quantity": "energy of the saddle, from the layer and the gas apart", "eV": {"r²SCAN+rVV10": 1.46, "HSE06-D3(BJ)": 1.47, "optB88-vdW": 1.23, "rev-vdW-DF2": 1.55}, "agreement": "The slab's 4 methods with dispersion agree on the sign, and span 0.32 eV, or 22% of r²SCAN+rVV10's value."}, {"quantity": "barrier, from the bound precursor to the saddle", "eV": {"r²SCAN+rVV10": 2.18, "HSE06-D3(BJ)": 2.31, "optB88-vdW": 2.11, "rev-vdW-DF2": 2.19}, "agreement": "The slab's 4 methods with dispersion span 0.20 eV, or 9% of r²SCAN+rVV10's value."}, {"quantity": "reaction energy with all the products on the surface, from the layer and the gas apart", "eV": {"r²SCAN+rVV10": -1.03, "HSE06-D3(BJ)": -1.05, "optB88-vdW": -1.19, "rev-vdW-DF2": -0.99}, "agreement": "The slab's 4 methods with dispersion agree on the sign, and span 0.20 eV, or 19% of r²SCAN+rVV10's value."}, {"quantity": "reaction energy with its last product in the gas, from the layer and the gas apart", "eV": {"r²SCAN+rVV10": -0.07, "HSE06-D3(BJ)": 0.02, "optB88-vdW": 0.04, "rev-vdW-DF2": -0.14}, "agreement": "The slab's 4 methods with dispersion disagree on the sign, and span 0.18 eV, about a value near zero."}], "notes": ["HSE06-D3(BJ)'s values are less sure, since the program warned of the products on the surface and the molecule that leaves (dispersion reference change)."], "states": [{"state": "the reaction's top", "energy_eV": 1.46, "lengths_Å": {"Mo162–O92": 2.28, "Cl163–Si71": 2.25, "Mo162–Cl163": 2.51, "O92–Si71": 2.07}, "height_of_its_Mo_above_the_undisturbed_layer's_highest_heavy_atom_Å": -3.0, "bonded_neighbours_Å": {"Si71": "O78 1.63, O65 1.63, O66 1.64, O92 2.07, Cl163 2.25", "O92": "C93 1.35, Si71 2.07, Mo162 2.28", "Mo162": "Cl166 2.23, Cl165 2.27, Cl167 2.28, Cl164 2.29, Cl163 2.51, O92 2.28", "Cl163": "Si71 2.25, Mo162 2.51"}, "bader_charges_e": {"Si71": 3.29, "O92": -1.25, "Mo162": 2.08, "Cl163": -0.63}, "moments_muB": {"cell": 1.0, "Mo162": 0.82}, "gap_eV": {"r²SCAN+rVV10": 0.66, "HSE06-D3(BJ)": 1.47}, "dipole_e_Å": 0.53}, {"state": "the products on the surface", "energy_eV": -1.03, "lengths_Å": {"Mo162–O92": 2.1, "Cl163–Si71": 2.02, "Mo162–Cl163": 6.09, "O92–Si71": 7.87}, "height_of_its_Mo_above_the_undisturbed_layer's_highest_heavy_atom_Å": -0.4, "bonded_neighbours_Å": {"Si71": "O65 1.60, O78 1.62, O66 1.63, Cl163 2.02", "O92": "C93 1.28, Mo162 2.10", "Mo162": "O94 2.09, O92 2.10, Cl166 2.22, Cl164 2.26, Cl167 2.32, Cl165 2.33, C93 2.50", "Cl163": "Si71 2.02"}, "bader_charges_e": {"Si71": 3.3, "O92": -1.15, "Mo162": 2.23, "Cl163": -0.78}, "moments_muB": {"cell": 1.0, "Mo162": 0.8}, "gap_eV": {"r²SCAN+rVV10": 0.69, "HSE06-D3(BJ)": 1.59}, "dipole_e_Å": 0.05}, {"state": "the surface without what leaves", "energy_eV": -0.07, "lengths_Å": {"Cl163–Si71": 2.02}, "bonded_neighbours_Å": {"Si71": "O65 1.61, O78 1.62, O66 1.64, Cl163 2.02", "Cl163": "Si71 2.02"}, "bader_charges_e": {"Si71": 3.3, "Cl163": -0.78}, "gap_eV": {"r²SCAN+rVV10": 3.96, "HSE06-D3(BJ)": 4.72}, "dipole_e_Å": 0.12}], "positions_Å": {"the reaction's top": "O65 10.72 1.79 13.38; O66 10.64 -0.79 14.01; Si71 10.44 0.73 14.59; O78 8.90 1.17 14.85; O92 10.60 0.33 16.62; C93 9.61 0.30 17.55; Mo162 12.69 0.33 17.53; Cl163 12.56 1.20 15.18; Cl164 13.37 -0.12 19.67; Cl165 12.13 2.44 18.16; Cl166 14.85 0.45 16.98; Cl167 12.36 -1.88 17.07"}}], "not_searched": ["The clean face's reaction MoCl₅ → MoCl₄* + Cl* wasn't searched here."], "rates": {"celsius": [250, 400, 550], "gas_pressure_Pa": 10, "log10_collisions_with_a_site_per_second": [4.1, 4.1, 4.0], "the_whole_molecule": {"vibrations": "estimated", "entropy_of_adsorption_J_per_mol_K_at_400_C_and_1_bar": -166, "desorption": {"log10_prefactor_per_second_at_400_C": 16.5, "arrhenius_activation_energy_eV_at_400_C": {"r²SCAN+rVV10": 0.57, "rev-vdW-DF2": 0.5, "optB88-vdW": 0.74, "HSE06-D3(BJ)": 0.69}, "log10_rate_constant_per_second": {"r²SCAN+rVV10": [11.0, 12.3, 13.0], "rev-vdW-DF2": [11.7, 12.8, "at once"], "optB88-vdW": [9.4, 11.0, 12.0], "HSE06-D3(BJ)": [9.8, 11.4, 12.3], "spread": [2.3, 1.8, null]}}, "log10_share_of_sites_taken_if_it_did_not_react": {"r²SCAN+rVV10": [-6.9, -8.2, -9.0], "rev-vdW-DF2": [-7.6, -8.7, -9.4], "optB88-vdW": [-5.3, -6.9, -8.0], "HSE06-D3(BJ)": [-5.7, -7.3, -8.2], "spread": [2.3, 1.8, 1.4]}}, "reactions": [{"equation": "O–H* + MoCl₅ → O–MoCl₄* + HCl", "vibrations": "from the clean face and estimated", "over_its_transition_state_from_the_bound_molecule": {"log10_prefactor_per_second_at_400_C": 12.2, "log10_rate_constant_per_second": {"r²SCAN+rVV10": [-16.4, -10.0, -6.0], "rev-vdW-DF2": [-16.8, -10.3, -6.2], "optB88-vdW": [-15.6, -9.4, -5.5], "HSE06-D3(BJ)": [-18.7, -11.8, -7.5], "spread": [3.1, 2.4, 2.0]}}, "log10_rate_per_site_per_second_if_it_were_the_only_reaction": {"r²SCAN+rVV10": [-23.3, -18.2, -15.0], "rev-vdW-DF2": [-24.4, -19.1, -15.7], "optB88-vdW": [-20.9, -16.4, -13.5], "HSE06-D3(BJ)": [-24.4, -19.1, -15.7], "spread": [3.5, 2.7, 2.2]}}, {"equation": "[C₇H₅O₂]* + MoCl₅ → Cl* + [C₇H₅O₂]MoCl₄, where the inhibitor's group is in square brackets", "vibrations": "estimated", "over_its_transition_state_from_the_bound_molecule": {"log10_prefactor_per_second_at_400_C": 12.2, "arrhenius_activation_energy_eV_at_400_C": {"r²SCAN+rVV10": 2.15, "rev-vdW-DF2": 2.17, "optB88-vdW": 2.09, "HSE06-D3(BJ)": 2.28}, "log10_rate_constant_per_second": {"r²SCAN+rVV10": [-8.5, -3.9, -1.0], "rev-vdW-DF2": [-8.7, -4.0, -1.1], "optB88-vdW": [-7.9, -3.4, -0.6], "HSE06-D3(BJ)": [-9.8, -4.9, -1.8], "spread": [1.9, 1.5, 1.2]}}, "log10_reverse_rate_constant_per_second": {"r²SCAN+rVV10": [-11.3, -5.9, -2.4], "rev-vdW-DF2": [-11.8, -6.2, -2.7], "optB88-vdW": [-10.7, -5.4, -2.0], "HSE06-D3(BJ)": [-11.6, -6.1, -2.6], "spread": [1.1, 0.8, 0.7]}, "desorption_of_its_by_product": {"log10_prefactor_per_second_at_400_C": 18.6, "arrhenius_activation_energy_eV_at_400_C": {"r²SCAN+rVV10": 0.9, "rev-vdW-DF2": 0.79, "optB88-vdW": 1.17, "HSE06-D3(BJ)": 1.01}, "log10_rate_constant_per_second": {"r²SCAN+rVV10": [9.9, 11.9, 13.1], "rev-vdW-DF2": [10.9, 12.7, "at once"], "optB88-vdW": [7.3, 9.8, 11.4], "HSE06-D3(BJ)": [8.8, 11.0, 12.4], "spread": [3.6, 2.9, null]}}, "log10_chance_that_a_colliding_molecule_reacts_before_it_leaves": {"r²SCAN+rVV10": [-19.5, -16.2, -14.0], "rev-vdW-DF2": [-20.4, -16.8, -14.5], "optB88-vdW": [-17.3, -14.5, -12.6], "HSE06-D3(BJ)": [-19.6, -16.3, -14.1], "spread": [3.1, 2.3, 1.9]}, "log10_rate_per_site_per_second_if_it_were_the_only_reaction": {"r²SCAN+rVV10": [-15.4, -12.1, -10.0], "rev-vdW-DF2": [-16.2, -12.8, -10.5], "optB88-vdW": [-13.2, -10.4, -8.6], "HSE06-D3(BJ)": [-15.5, -12.2, -10.0], "spread": [3.0, 2.4, 1.9]}}]}}, "on_the_layer_with_one_molecule_missing": {"the_layer_alone": {"room_above_the_roomiest_site_Å": 3.8, "gap_eV": {"r²SCAN+rVV10": 3.79, "HSE06-D3(BJ)": 4.55}, "band_edges_from_the_vacuum_eV": {"r²SCAN+rVV10": {"highest_filled": -6.1, "lowest_empty": -2.32}, "HSE06-D3(BJ)": {"highest_filled": -6.5, "lowest_empty": -1.95}}, "dipole_e_Å": 0.31}, "binding": {"value": {"quantity": "adsorption energy of the whole precursor, which is negative where it binds", "eV": {"r²SCAN+rVV10": -1.31, "HSE06-D3(BJ)": -1.42, "optB88-vdW": -1.49, "rev-vdW-DF2": -1.17}, "agreement": "The slab's 4 methods with dispersion agree on the sign, and span 0.32 eV, or 24% of r²SCAN+rVV10's value."}, "held_by": "bonding of its Mo to an inhibitor's O", "shortest_distances_Å": {"its Mo to an inhibitor's O": 2.17}, "height_of_its_Mo_above_the_undisturbed_layer's_highest_heavy_atom_Å": -1.8, "bader_charge_of_the_bound_molecule_e": -0.08}, "reactions": [{"sort": "exchange of its Cl with the face's O–H", "equation": "O–H* + MoCl₅ → O–MoCl₄* + HCl", "outcome": "DFT converged a saddle, which in the learned potential leads from the whole precursor to the products. On the way in between the inhibitors, the potential found no hump that lay above both its own top of the reaction and a level 1.1 eV under the gas.", "values": [{"quantity": "energy of the saddle, from the layer and the gas apart", "eV": {"r²SCAN+rVV10": 0.35, "HSE06-D3(BJ)": 0.36, "optB88-vdW": 0.27, "rev-vdW-DF2": 0.5}, "agreement": "The slab's 4 methods with dispersion agree on the sign, and span 0.23 eV, or 66% of r²SCAN+rVV10's value."}, {"quantity": "barrier, from the bound precursor to the saddle", "eV": {"r²SCAN+rVV10": 1.66, "HSE06-D3(BJ)": 1.78, "optB88-vdW": 1.76, "rev-vdW-DF2": 1.67}, "agreement": "The slab's 4 methods with dispersion span 0.12 eV, or 7% of r²SCAN+rVV10's value."}, {"quantity": "that top less the same reaction's on the clean face, each from its own reactants apart, in its own cell and at its own best site, which needn't be the same one", "eV": {"r²SCAN+rVV10": 0.76, "HSE06-D3(BJ)": 0.87, "optB88-vdW": 0.89, "rev-vdW-DF2": 0.81}, "agreement": "The slab's 4 methods with dispersion agree on the sign, and span 0.13 eV, or 17% of r²SCAN+rVV10's value."}, {"quantity": "reaction energy with all the products on the surface, from the layer and the gas apart", "eV": {"r²SCAN+rVV10": 0.0, "HSE06-D3(BJ)": -0.03, "optB88-vdW": -0.05, "rev-vdW-DF2": 0.2}, "agreement": "The slab's 4 methods with dispersion disagree on the sign, and span 0.25 eV."}, {"quantity": "reaction energy with its last product in the gas, from the layer and the gas apart", "eV": {"r²SCAN+rVV10": 0.08, "HSE06-D3(BJ)": -0.07, "optB88-vdW": 0.05, "rev-vdW-DF2": 0.22}, "agreement": "The slab's 4 methods with dispersion disagree on the sign, and span 0.29 eV, about a value near zero."}], "states": [{"state": "the reaction's top", "energy_eV": 0.35, "lengths_Å": {"H91–Cl151": 1.37, "Mo150–O90": 2.02, "O90–H91": 1.55, "Mo150–Cl151": 2.61}, "height_of_its_Mo_above_the_undisturbed_layer's_highest_heavy_atom_Å": -3.2, "bonded_neighbours_Å": {"O90": "Si69 1.63, Mo150 2.02", "H91": "Cl151 1.37", "Mo150": "O90 2.02, Cl155 2.25, Cl153 2.26, Cl152 2.28, Cl154 2.32, Cl151 2.61", "Cl151": "H91 1.37, Mo150 2.61"}, "bader_charges_e": {"O90": -1.39, "H91": 0.47, "Mo150": 2.19, "Cl151": -0.4}, "moments_muB": {"cell": 1.0, "Mo150": 0.83}, "gap_eV": {"r²SCAN+rVV10": 0.64, "HSE06-D3(BJ)": 1.57}, "dipole_e_Å": 0.55}, {"state": "the products on the surface", "energy_eV": 0.0, "lengths_Å": {"H91–Cl151": 1.32, "Mo150–O90": 1.85, "O90–H91": 2.72, "Mo150–Cl151": 2.71}, "height_of_its_Mo_above_the_undisturbed_layer's_highest_heavy_atom_Å": -3.4, "bonded_neighbours_Å": {"O90": "Si69 1.65, Mo150 1.85", "H91": "Cl151 1.32", "Mo150": "O90 1.85, Cl155 2.25, Cl154 2.30, Cl153 2.31, Cl152 2.33, Cl151 2.71", "Cl151": "H91 1.32, Mo150 2.71"}, "bader_charges_e": {"O90": -1.29, "H91": 0.4, "Mo150": 2.23, "Cl151": -0.35}, "moments_muB": {"cell": 1.0, "Mo150": 0.78}, "gap_eV": {"r²SCAN+rVV10": 0.82, "HSE06-D3(BJ)": 1.92}, "dipole_e_Å": 0.37}, {"state": "the surface without what leaves", "energy_eV": 0.08, "lengths_Å": {"Mo150–O90": 1.81}, "height_of_its_Mo_above_the_undisturbed_layer's_highest_heavy_atom_Å": -3.6, "bonded_neighbours_Å": {"O90": "Si69 1.68, Mo150 1.81", "Mo150": "O90 1.81, Cl154 2.25, Cl155 2.26, Cl153 2.30, Cl152 2.33"}, "bader_charges_e": {"O90": -1.23, "Mo150": 2.21}, "moments_muB": {"cell": 1.0, "Mo150": 0.78}, "gap_eV": {"r²SCAN+rVV10": 0.96, "HSE06-D3(BJ)": 2.04}, "dipole_e_Å": 0.53}], "positions_Å": {"the reaction's top": "Si69 5.85 11.48 14.45; O90 7.01 10.74 15.33; H91 8.30 9.88 15.32; Mo150 6.87 10.23 17.28; Cl151 9.01 9.15 16.24; Cl152 8.39 11.84 17.85; Cl153 5.74 8.43 16.51; Cl154 7.05 9.21 19.35; Cl155 5.11 11.48 17.89"}}, {"sort": "an attack at the O that anchors the inhibitor, with a ligand going to the face's Si", "equation": "[C₇H₅O₂]* + MoCl₅ → Cl* + [C₇H₅O₂]MoCl₄", "outcome": "DFT converged a saddle. On the way in between the inhibitors, the potential found no hump that lay above both its own top of the reaction and a level 1.1 eV under the gas.", "doubts": ["Some of these results are doubtful; see the notes after them."], "values": [{"quantity": "energy of the saddle, from the layer and the gas apart", "eV": {"r²SCAN+rVV10": 0.88, "HSE06-D3(BJ)": 0.87, "optB88-vdW": 0.6, "rev-vdW-DF2": 0.94}, "agreement": "The slab's 4 methods with dispersion agree on the sign, and span 0.34 eV, or 39% of r²SCAN+rVV10's value."}, {"quantity": "barrier, from the bound precursor to the saddle", "eV": {"r²SCAN+rVV10": 2.2, "HSE06-D3(BJ)": 2.29, "optB88-vdW": 2.09, "rev-vdW-DF2": 2.11}, "agreement": "The slab's 4 methods with dispersion span 0.20 eV, or 9% of r²SCAN+rVV10's value."}, {"quantity": "reaction energy with all the products on the surface, from the layer and the gas apart", "eV": {"r²SCAN+rVV10": -0.42, "HSE06-D3(BJ)": -0.49, "optB88-vdW": -0.67, "rev-vdW-DF2": -0.32}, "agreement": "The slab's 4 methods with dispersion agree on the sign, and span 0.35 eV, or 83% of r²SCAN+rVV10's value."}, {"quantity": "reaction energy with its last product in the gas, from the layer and the gas apart", "eV": {"r²SCAN+rVV10": 0.06, "HSE06-D3(BJ)": 0.18, "optB88-vdW": 0.19, "rev-vdW-DF2": 0.01}, "agreement": "The slab's 4 methods with dispersion agree on the sign, and span 0.18 eV, about a value near zero."}], "notes": ["HSE06-D3(BJ)'s values are less sure, since the program warned of the molecule that leaves (dispersion reference change)."], "states": [{"state": "the reaction's top", "energy_eV": 0.88, "lengths_Å": {"Mo150–O136": 2.12, "Cl151–Si79": 2.38, "Mo150–Cl151": 2.44, "O136–Si79": 1.85}, "height_of_its_Mo_above_the_undisturbed_layer's_highest_heavy_atom_Å": -2.4, "bonded_neighbours_Å": {"Si79": "O70 1.61, O80 1.65, O68 1.68, O136 1.85, Cl151 2.38", "O136": "C137 1.45, Si79 1.85, Mo150 2.12", "Mo150": "O136 2.12, Cl154 2.25, Cl152 2.26, Cl155 2.28, Cl153 2.33, Cl151 2.44", "Cl151": "Si79 2.38, Mo150 2.44"}, "bader_charges_e": {"Si79": 3.28, "O136": -1.26, "Mo150": 2.17, "Cl151": -0.59}, "moments_muB": {"cell": 1.0, "Mo150": 0.81}, "gap_eV": {"r²SCAN+rVV10": 0.53, "HSE06-D3(BJ)": 1.32}, "dipole_e_Å": -0.15}, {"state": "the products on the surface", "energy_eV": -0.42, "lengths_Å": {"Mo150–O136": 1.83, "Cl151–Si79": 2.07, "Mo150–Cl151": 2.93, "O136–Si79": 3.67}, "height_of_its_Mo_above_the_undisturbed_layer's_highest_heavy_atom_Å": -1.6, "bonded_neighbours_Å": {"Si79": "O70 1.60, O80 1.62, O68 1.64, Cl151 2.07", "O136": "C137 1.42, Mo150 1.83", "Mo150": "O136 1.83, Cl155 2.23, Cl154 2.30, Cl152 2.30, Cl153 2.36, Cl151 2.93", "Cl151": "Si79 2.07, Mo150 2.93"}, "bader_charges_e": {"Si79": 3.28, "O136": -1.02, "Mo150": 2.21, "Cl151": -0.76}, "moments_muB": {"cell": 1.0, "Mo150": 0.79}, "gap_eV": {"r²SCAN+rVV10": 0.95, "HSE06-D3(BJ)": 2.06}, "dipole_e_Å": -0.39}, {"state": "the surface without what leaves", "energy_eV": 0.06, "lengths_Å": {"Cl151–Si79": 2.04}, "bonded_neighbours_Å": {"Si79": "O70 1.61, O80 1.63, O68 1.64, Cl151 2.04", "Cl151": "Si79 2.04"}, "bader_charges_e": {"Si79": 3.28, "Cl151": -0.78}, "gap_eV": {"r²SCAN+rVV10": 3.92, "HSE06-D3(BJ)": 4.69}, "dipole_e_Å": 0.01}], "notes_on_the_results": {"doubts": ["The surface without what leaves was built afresh from the undisturbed layer, which gave a lower form than the search's own. No path to that form was searched."]}}], "not_searched": ["The clean face's reaction MoCl₅ → MoCl₄* + Cl* wasn't searched here."], "rates": {"celsius": [250, 400, 550], "gas_pressure_Pa": 10, "log10_collisions_with_a_site_per_second": [4.1, 4.1, 4.0], "the_whole_molecule": {"vibrations": "estimated", "entropy_of_adsorption_J_per_mol_K_at_400_C_and_1_bar": -202, "desorption": {"log10_prefactor_per_second_at_400_C": 18.4, "arrhenius_activation_energy_eV_at_400_C": {"r²SCAN+rVV10": 1.29, "rev-vdW-DF2": 1.14, "optB88-vdW": 1.47, "HSE06-D3(BJ)": 1.39}, "log10_rate_constant_per_second": {"r²SCAN+rVV10": [6.0, 8.8, 10.5], "rev-vdW-DF2": [7.4, 9.9, 11.4], "optB88-vdW": [4.3, 7.5, 9.4], "HSE06-D3(BJ)": [5.0, 8.0, 9.9], "spread": [3.1, 2.4, 2.0]}}, "log10_share_of_sites_taken_if_it_did_not_react": {"r²SCAN+rVV10": [-1.9, -4.7, -6.5], "rev-vdW-DF2": [-3.3, -5.8, -7.4], "optB88-vdW": [-0.4, -3.4, -5.4], "HSE06-D3(BJ)": [-0.9, -3.9, -5.9], "spread": [2.9, 2.4, 2.0]}}, "reactions": [{"equation": "O–H* + MoCl₅ → O–MoCl₄* + HCl", "vibrations": "calculated and from the clean face and estimated", "over_its_transition_state_from_the_bound_molecule": {"log10_prefactor_per_second_at_400_C": 13.2, "arrhenius_activation_energy_eV_at_400_C": {"r²SCAN+rVV10": 1.67, "rev-vdW-DF2": 1.67, "optB88-vdW": 1.77, "HSE06-D3(BJ)": 1.79}, "log10_rate_constant_per_second": {"r²SCAN+rVV10": [-2.8, 0.7, 3.0], "rev-vdW-DF2": [-2.9, 0.7, 3.0], "optB88-vdW": [-3.8, 0.0, 2.4], "HSE06-D3(BJ)": [-4.0, -0.2, 2.3], "spread": [1.2, 0.9, 0.7]}}, "log10_reverse_rate_constant_per_second": {"r²SCAN+rVV10": [7.3, 8.0, 8.4], "rev-vdW-DF2": [7.8, 8.4, 8.7], "optB88-vdW": [7.6, 8.2, 8.6], "HSE06-D3(BJ)": [6.9, 7.6, 8.1], "spread": [0.9, 0.8, 0.6]}, "desorption_of_its_by_product": "at once", "log10_chance_that_a_colliding_molecule_reacts_before_it_leaves": {"r²SCAN+rVV10": [-8.9, -8.1, -7.5], "rev-vdW-DF2": [-10.3, -9.2, -8.4], "optB88-vdW": [-8.1, -7.5, -7.1], "HSE06-D3(BJ)": [-9.0, -8.2, -7.6], "spread": [2.2, 1.7, 1.3]}, "log10_rate_per_site_per_second_if_it_were_the_only_reaction": {"r²SCAN+rVV10": [-4.7, -4.0, -3.5], "rev-vdW-DF2": [-6.1, -5.1, -4.4], "optB88-vdW": [-4.2, -3.4, -3.0], "HSE06-D3(BJ)": [-4.9, -4.1, -3.6], "spread": [1.9, 1.7, 1.4]}}, {"equation": "[C₇H₅O₂]* + MoCl₅ → Cl* + [C₇H₅O₂]MoCl₄, where the inhibitor's group is in square brackets", "vibrations": "estimated", "over_its_transition_state_from_the_bound_molecule": {"log10_prefactor_per_second_at_400_C": 13.2, "log10_rate_constant_per_second": {"r²SCAN+rVV10": [-8.5, -3.7, -0.6], "rev-vdW-DF2": [-7.7, -3.0, -0.1], "optB88-vdW": [-7.5, -2.9, 0.0], "HSE06-D3(BJ)": [-9.4, -4.4, -1.2], "spread": [1.9, 1.5, 1.2]}}, "log10_rate_per_site_per_second_if_it_were_the_only_reaction": {"r²SCAN+rVV10": [-10.4, -8.4, -7.1], "rev-vdW-DF2": [-10.9, -8.8, -7.4], "optB88-vdW": [-7.9, -6.3, -5.4], "HSE06-D3(BJ)": [-10.3, -8.3, -7.0], "spread": [3.0, 2.5, 2.0]}}]}}, "run_times": ["annealing of the layer with the learned potential PET-MAD and D3(BJ), 2 runs (149 to 161 atoms): 579 to 583 s each on 16 vCPUs (AMD EPYC).", "search for the precursor's poses on the layer with the learned potential PET-MAD and D3(BJ), 2 runs (155 to 167 atoms): 794 to 1,082 s each on 16 vCPUs (AMD EPYC, Intel Xeon).", "search for the precursor's reaction in the layer with the learned potential PET-MAD and D3(BJ), 4 runs (155 to 167 atoms): 2,833 to 3,847 s each on 16 vCPUs (AMD EPYC, Intel Xeon).", "r²SCAN+rVV10 relaxation of a molecule in the DFT code, with the learned potential PET-MAD choosing the steps, 2 runs (2 to 6 atoms): 15 to 104 s each on 8 vCPUs (AMD EPYC).", "r²SCAN+rVV10 single point of a molecule in the DFT code, with a search for lower electronic states, 2 runs (2 to 6 atoms): 16 to 59 s each on 8 vCPUs (AMD EPYC).", "r²SCAN+rVV10 relaxation, with the learned potential PET-MAD choosing the steps, 24 runs (136 to 167 atoms): 28 to 1,155 s each on 16 vCPUs (AMD EPYC, Intel Xeon).", "anneals by molecular dynamics, and relaxations with a learned potential, and not DFT, 6 runs (155 to 167 atoms): 119 to 244 s each on one shared H100.", "r²SCAN+rVV10 single point, with a search for lower electronic states, 17 runs (136 to 167 atoms): 93 to 599 s each on 16 vCPUs (AMD EPYC, Intel Xeon).", "r²SCAN+rVV10 search for a saddle in the DFT code, with the learned potential PET-MAD choosing the steps, 8 runs (155 to 167 atoms): 277 to 4,796 s each on 16 vCPUs (AMD EPYC, Intel Xeon).", "search for a free molecule's chelates with the learned potential PET-MAD and D3(BJ), 4 runs (19 atoms): 44 to 52 s each on 8 vCPUs (AMD EPYC).", "r²SCAN+rVV10 relaxation of a molecule in the DFT code, with the learned potential PET-MAD choosing the steps, 4 runs (19 atoms): 82 to 443 s each on 16 vCPUs (AMD EPYC, Intel Xeon).", "r²SCAN+rVV10 single point of a molecule in the DFT code, with a search for lower electronic states, 4 runs (19 atoms): 76 to 161 s each on 16 vCPUs (AMD EPYC, Intel Xeon).", "rev-vdW-DF2 single point, with a search for lower electronic states, 3 runs (136 to 161 atoms): 44 to 143 s each on 16 vCPUs (AMD EPYC, Intel Xeon).", "optB88-vdW single point, with a search for lower electronic states, 3 runs (136 to 161 atoms): 73 to 104 s each on 16 vCPUs (AMD EPYC, Intel Xeon).", "HSE06-D3(BJ) single point, with a search for lower electronic states, 3 runs (136 to 161 atoms): 236 to 374 s each on 16 vCPUs (AMD EPYC, Intel Xeon).", "rev-vdW-DF2 single point of a molecule in the DFT code, with a search for lower electronic states, 2 runs (2 to 6 atoms): 15 to 35 s each on 8 vCPUs (AMD EPYC).", "optB88-vdW single point of a molecule in the DFT code, with a search for lower electronic states, 2 runs (2 to 6 atoms): 11 to 36 s each on 8 vCPUs (AMD EPYC).", "HSE06-D3(BJ) single point of a molecule in the DFT code, with a search for lower electronic states (6 atoms): 16 s on one H200.", "HSE06-D3(BJ) single point of a molecule in the DFT code, with a search for lower electronic states (2 atoms): 14 s on 8 vCPUs (AMD EPYC).", "rev-vdW-DF2 single point of a molecule in the DFT code, with a search for lower electronic states, 2 runs (19 atoms): 65 to 75 s each on 16 vCPUs (Intel Xeon).", "optB88-vdW single point of a molecule in the DFT code, with a search for lower electronic states, 2 runs (19 atoms): 67 to 129 s each on 16 vCPUs (AMD EPYC, Intel Xeon).", "HSE06-D3(BJ) single point of a molecule in the DFT code, with a search for lower electronic states, 2 runs (19 atoms): 109 to 252 s each on 16 vCPUs (Intel Xeon).", "rev-vdW-DF2 single points on 7 structures in the DFT code, with a search for lower electronic states, 2 runs (155 to 167 atoms): 1,058 to 2,410 s each on 16 vCPUs (Intel Xeon).", "optB88-vdW single points on 7 structures in the DFT code, with a search for lower electronic states, 2 runs (155 to 167 atoms): 1,222 to 1,404 s each on 16 vCPUs (Intel Xeon).", "HSE06-D3(BJ) single points on 7 structures in the DFT code, with a search for lower electronic states, 2 runs (155 to 167 atoms): 6,619 to 13,076 s each on 16 vCPUs (Intel Xeon).", "r²SCAN+rVV10 force constants by finite differences in the DFT code, 2 runs (149 to 155 atoms): 252 to 2,140 s each on 16 vCPUs (Intel Xeon).", "r²SCAN+rVV10 force constants by finite differences in the DFT code (6 atoms): 446 s on 8 vCPUs (AMD EPYC).", "ωB97M-V single point, with a search for lower electronic states (136 atoms): 1,120 s on 16 vCPUs (Intel Xeon)."]}